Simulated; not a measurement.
{"formula": "NbCo4Ga3", "space_group": "R-3m", "property": "magnetic moments under pressure", "method": {"name": "r²SCAN, from cells of slightly less and more volume with the shape and atoms relaxed, at 0 K", "program": "dft", "known_error": "In our tests of r²SCAN on three strongly magnetic metals, the net moment's fall with pressure was within 12% of the measured one in two of them, but three times too small in YFe₂, and in 29 crystals whose d ln m/d ln V was 1 or more, another meta-GGA found no magnetic order in half, and typically differed by a factor of two in the rest."}, "notes": ["The remaining notes are on the crystal's structure and ground state.", "r²SCAN puts the magnetic metals Cr, Fe and Co too low in energy beside many of their compounds, so one that has been made can seem unstable, most of all where that element is among its competing phases.", "r²SCAN can give a metal moments that are too large, or that the real one lacks, and can choose the wrong order."], "values": {"log_moment_slope_with_log_volume": 2.14, "hydrostatic_bulk_modulus_GPa": 184}, "structure": {"cell": {"a": 4.132, "c": 20.056}, "sites": [["Nb", "3a", 0, 0, 0], ["Co", "6c", 0, 0, 0.1258], ["Co", "6c", 0, 0, 0.3761], ["Ga", "3b", 0, 0, 0.5], ["Ga", "6c", 0, 0, 0.2502]], "relaxed_in": "r²SCAN", "starting_structure": "a calculated one from the Alexandria database"}, "ground_state": {"method": "r²SCAN", "program": "dft", "energy_above_hull_meV_per_atom": 44, "magnetic_order": "ferromagnetic"}, "notes_on_the_results": {"notes": ["With 2% less and more volume (steps of 0.02 in ln V), and the shape and atoms relaxed, in the same magnetic order, the pressure changes by +3.86 and −3.49 GPa, which is a bulk modulus of 184 GPa. Each 1% of volume changes a by 0.33% and c by 0.34%.", "The integral of the spin density's size, which is 0.50 μB per atom, changes by −4.25% when squeezed and by +4.33% when stretched, so d ln m/d ln V is 2.14. The net moment changes by −0.107 and +0.110 μB per formula unit."]}, "run_times": {"this_property": ["r²SCAN relaxation in a fixed cell, 7 runs (8 atoms, 864 k-points, spin-polarised): from 14 s (2 steps) to 22 s (3 steps) on 16 vCPUs (AMD EPYC), summing to 2.1 min."]}}